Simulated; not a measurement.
{"formula": "MnBO3", "space_group": "C2/c", "property": "vacancy", "of": {"defect": "B vacancy", "charge": 0}, "method": {"name": "r²SCAN+U (U = 1.7 eV on Mn) supercell, relaxed in a fixed cell", "program": "dft", "known_error": ""}, "notes": ["It is in a ferromagnetic supercell of 120 atoms that repeats every 10.0 Å.", "In the compound the chemical potential of B is at most its element's, and wherever it is lower, the vacancy costs less by as much.", "Only the neutral defect was calculated, though in a crystal with a gap a charged one may cost less.", "The remaining notes are on the crystal's structure and ground state.", "In our tests on oxides, the gap in r²SCAN with a U missed measured ones by 0.5 eV on average, and was about as often too wide as too narrow.", "r²SCAN+U can choose the wrong magnetic order, or give one to a crystal that really has none."], "values": {"formation_energy_with_its_atom_put_in_its_element_eV": 8.71, "element_as": "α-rhombohedral B (space group R-3m)", "change_of_net_moment_muB": -3.0}, "structure": {"cell": {"a": 8.234, "b": 4.543, "c": 5.825, "beta": 122.88}, "sites": [["Mn", "4c", 0.25, 0.25, 0], ["B", "4e", 0, 0.2352, 0.25], ["O", "4e", 0, 0.5404, 0.25], ["O", "8f", 0.1507, 0.0871, 0.2653]], "relaxed_in": "r²SCAN+U (U = 1.7 eV on Mn)", "starting_structure": "a calculated one from the Materials Project"}, "ground_state": {"method": "r²SCAN+U", "program": "dft", "energy_above_hull_meV_per_atom": 0, "magnetic_order": "ferromagnetic"}, "notes_on_the_results": {"notes": ["Relaxing moves the nearest atoms: 3 O by 0.24 Å outwards on average. The distances that shorten by 0.4 Å or more, to under 3.6 Å, are 2 Mn–O from 2.23 to 1.79 Å.", "The crystal's gap in r²SCAN+U is 0.50 eV, and the vacancy leaves no level deep in it, and no free electrons or holes. Its empty levels lie down to about 0.1 eV under the conduction band.", "If B's charge in the crystal is +3, as was assumed, its vacancy leaves three holes. A U can hold them on single atoms, so relaxations were started with them on chosen atoms, and with none chosen. In the lowest, they go partly to 1 Mn at 2.9 Å and 2 Mn at 3.1 Å from the empty site. The moment within those atoms' spheres is 2.7 to 2.8 μB, against 3.4 in the crystal. Of the three starts, two ended in that state. The start with none chosen ended with them partly on 2 Mn at 3.1 Å, 0.07 eV higher. No start put a lone hole on a single anion. Other placements may be lower.", "A learned potential (PET-OMat) gave DFT its first guess. It also pushed the atoms around this vacancy to look for other minima, and the lowest that it reached in that way led DFT to a higher form. Four further starting structures for DFT had a new bond between two of the vacancy's anions, or one anion moved into the empty site. Those gave no clearly lower form. Also relaxed: the same site from a pushed guess, 0.08 eV higher (its largest move is O's 0.58 Å and its shortest new contact is O–O at 1.37 Å); the same site from a starting structure with an anion in the empty site, 0.40 eV higher (its largest move is O's 1.29 Å and its shortest new contact is O–O at 1.42 Å); the same site from a starting structure with bonded anions, 0.43 eV higher (its largest move is O's 0.62 Å and its shortest new contact is O–O at 1.35 Å); the same site from a starting structure with an anion in the empty site, 0.82 eV higher.", "The remaining notes are on the crystal's structure and ground state.", "The gap depends on the magnetic order: on the k-points of the final runs in r²SCAN+U, an order with opposed spins at +7.6 meV per Mn has a gap about 0.5 eV wider than the given order's."]}, "run_times": {"this_property": ["The learned potential PET-OMat, relaxations of a supercell with a vacancy (119 atoms, 1 defect position): 1.9 min on 16 vCPUs (AMD EPYC).", "r²SCAN+U relaxation in a fixed cell, 19 runs (12 k-points, spin-polarised): from 2.4 min (119 atoms, 5 steps) to 10 min (119 atoms, 8 steps) on 16 vCPUs, summing to 81 min.", "r²SCAN+U single point (10 atoms, 144 k-points, spin-polarised): 11 s on 4 vCPUs (AMD EPYC).", "r²SCAN+U single point, 3 runs (spin-polarised): from 18 s (10 atoms, 432 k-points) to 4.4 min (119 atoms, 36 k-points) on 16 vCPUs (AMD EPYC), summing to 9.0 min.", "Together these used 25 vCPU-hours.", "Its runs, timed or not, include those on the perfect crystal, but not any shared ones behind its element's energy."]}}